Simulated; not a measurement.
{"series": "Interstitial H at the dislocations of ZnO", "what_changes": "the dislocation", "about": "These values are gathered from the members' own records, and the series may have further members that aren't given here. A pair of members is compared in the methods that have both. The methods disagree on it if two put it in opposite orders, each by more than any stated margin, and it's otherwise too close to tell if one is within that margin. Signs are counted likewise. A percentage is null where the mean size is within the margin. Agreement between methods doesn't show that they're right.", "quantities": [{"quantity": "the binding energy at the best place found, with the Fermi level at mid-gap unless a note says otherwise, in eV (positive for attraction)", "methods_and_checks": ["Plane-wave PAW DFT, on periodic arrays of dislocations 1 to 4 nm apart. r²SCAN relaxed the structures, and the other methods are single points. This kind of calculation missed its small check against measurements. In Si, r²SCAN binds neutral O 44% and neutral B 90% more strongly than measured, and neutral Au 53% more weakly, though measurements average over sites. A weaker check of sites, mostly against images of nitride alloys, passed with 9 of 10: in eight cases in GaN, AlN and diamond (four from one experiment) r²SCAN puts the solute on the observed side of the core, as its size alone would, and in GaN it picks the dislocation that gathers more Al, but not the one that gathers more Mg. Binding energies in other hosts, and the charge levels, are unchecked."], "members": [{"member": "perfect basal screw dislocation (shuffle set)", "note": "Its charge is +1 at the core and +1 in the perfect crystal.", "r²SCAN": 0.69, "HSE06": 0.75, "dielectric-dependent r²SCAN hybrid": 0.75}, {"member": "threading edge (a-type) dislocation (8 ring)", "note": "Its charge is +1 at the core and +1 in the perfect crystal.", "r²SCAN": 1.21, "HSE06": 1.29, "dielectric-dependent r²SCAN hybrid": 1.32}, {"member": "threading screw (c-type) dislocation", "note": "Its charge is +1 at the core and +1 in the perfect crystal.", "r²SCAN": 1.58, "HSE06": 1.63, "dielectric-dependent r²SCAN hybrid": 1.58}, {"member": "threading mixed (a+c) dislocation", "note": "Its charge is +1 at the core and +1 in the perfect crystal. Its record lists doubts.", "r²SCAN": 1.36, "HSE06": 1.43, "dielectric-dependent r²SCAN hybrid": 1.42}], "agreement": {"margin": 0.03, "all methods": {"on_each_member's_sign": {"agree": 4, "disagree": 0}, "on_each_pair's_order": {"agree": 6, "disagree": 0}}, "HSE06 against r²SCAN": {"on_each_member's_sign": {"agree": 4, "disagree": 0}, "on_each_pair's_order": {"agree": 6, "disagree": 0}, "mean_difference": 0.065, "mean_absolute_difference_as_percent_of_the_mean_size": 5.4, "mean_absolute_difference_in_changes_between_members_as_percent_of_their_mean_size": 3.5}, "dielectric-dependent r²SCAN hybrid against r²SCAN": {"on_each_member's_sign": {"agree": 4, "disagree": 0}, "on_each_pair's_order": {"agree": 6, "disagree": 0}, "mean_difference": 0.0575, "mean_absolute_difference_as_percent_of_the_mean_size": 4.8, "mean_absolute_difference_in_changes_between_members_as_percent_of_their_mean_size": 11.7}}}]}